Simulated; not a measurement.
{"step": "RuCp2* + O* → Ru(cyclo[CCHCHCHCH])(Cp)* + OH*", "covered_by": "O*, 15 in the cell, or 8.9 a nm²", "abbreviations": {"Cp": "cyclopentadienyl, C5H5"}, "face": "Ru(10-15)", "about": "Part of a network of reactions for the thermal atomic layer deposition of Ru on itself. The slab was cut from the crystal at rev-vdW-DF2's lattice (a = 2.711, c = 4.276 Å), and is 7.2 Å thick, with its lowest 50% of atoms held. It has narrow (0001) terraces, between steps of both close-packed sorts. In rev-vdW-DF2's tests of this slab with Cl, CO and an adatom, a finer k-mesh than the energies' moved an energy of adsorption by up to 0.01 eV (0.6%), a wider cell (where the site was the same) by 0.01 eV (0.6%), and more held layers by 0.13 eV (7.0%), where the percentages are of those energies' mean size.", "method": "Plane-wave PAW DFT in our DFT code. rev-vdW-DF2 made the structures and vibrations, from starts that learned potentials proposed, and r²SCAN+rVV10, optB88-vdW and RPBE are single points on those structures. optB88-vdW is close kin to rev-vdW-DF2, so their agreement shows little. RPBE has no dispersion, so it binds large fragments too weakly, to the slab and to each other. A star marks what is adsorbed. Energies are electronic, with no zero-point energy unless they say so. PET-MAD ran with D3 dispersion. The slab is Ru100, with its lowest 50 atoms held, in a cell of 1.69 nm² by 25 Å, with a dipole correction. Its k-mesh is 2×2 shifted for structures and 2×2 shifted for energies, which are extrapolated from a Gaussian smearing of 0.2 eV. Each energy had a search for lower electronic states. rev-vdW-DF2's also tested for a magnet, and the other methods have spin only where it found one. In a bond or a structure the slab's atoms are marked (s) and the layer's (l), and z is from the slab's highest atom under the layer alone. Atoms count as bonded within 1.22 times the sum of their covalent radii plus 0.1 Å, and hollows of different stacking aren't told apart. Wavenumbers are with the slab held still, so by the reduced mass the stretch of a bond to one of its atoms is too low, by up to about half where that atom is much the lighter. The layer is held still too, so the stretch of a heavy atom's bond to one of its light atoms can be several times too low. The layer's copies are spectators, and whatever the equation names is added to them. Every structure has that same count, which stay whole on the slab but are arranged anew, and its energy is taken against the layer alone, as its own search arranged it, which needn't be the lowest way. What is added can squeeze the spectators into the rest of a small cell, which can cost more than on a wide face at this coverage. Only a metal atom that is added, bare or in a complex, may bond to spectators, and not if one of its ligands is their like. Any other bond to one counts as another species, and so as another step. Whether such a layer would form, or last at a process's temperature, isn't tested here. Each reactant and product is at its lowest found, in a cell of its own with the whole layer. But RuCp2* was sought by landing the free molecule, so a lower form may lie behind a barrier. A path may pass through such a form, and the values still count from the given one.", "the_layer_alone_in_rev-vdW-DF2": {"copies_by_their_bonds": {"O to 3 Ru": 12, "O to 2 Ru": 3}}, "search": "The learned potential PET-MAD began 18 scans and 40 guesses with the bonds half made, tried tops in 112 further arrangements of the spectators, and refined the lowest. Another search began from a low pose of RuCp2* that DFT had relaxed. DFT tried only the lowest few paths, and a lower one may exist. Moves between sites, of the spectators too, are taken to be faster than the step.", "known_errors": ["Against 15 barriers of small molecules on Ru, Rh, Ir and NiAl, derived from measurements (three are those of functionals that match molecular beams, one of them RPBE), the mean absolute error was 0.41 eV (46% of the mean size) in rev-vdW-DF2, 0.50 (55%) in r²SCAN+rVV10, 0.35 (39%) in optB88-vdW and 0.16 (18%) in RPBE. On average rev-vdW-DF2 put the 7 from the gas 0.56 eV (77%) too low, the 5 splittings on the surface 0.29 eV (31%) too low and the 3 recombinations 0.28 eV (22%) too high. In rev-vdW-DF2, 29 differences between them of over 0.2 eV (0.87 on average) were 58% off, and 86% had the right sign. So rev-vdW-DF2 missed our pass mark (0.2 eV and 25%, with differences under 50% off and 85% right in sign). RPBE met it. Trends between faces are barely tested. No measured case had a halogen, a precursor or a large ligand, or was on Mo or a silicide.", "In all 26 whole reactions that were checked against tabulated enthalpies (of metal halides, carbonyls and RuO₄), all four methods put the way from the gaseous precursor to the film too far uphill, by a mean 1.6 to 1.9 eV a molecule (47% to 57% of the mean size). Their spread doesn't show this error, and how it's shared among the steps is unknown.", "That check is of clean faces. Among spectators only two values were checked, water's binding among O on Ru and CO's barrier to burning among O on Rh (with 0.44 of a layer, against the measured 0.5), and the mean absolute error was 0.18 eV (20% of the mean size) in rev-vdW-DF2, 0.33 (37%) in r²SCAN+rVV10, 0.18 (21%) in optB88-vdW and 0.27 (30%) in RPBE. These are too few for a pass.", "A lower arrangement may exist. A fragment that is no step's reactant has seldom had such a start.", "Of 161 random states and tops on covered faces, a search twice as long from another seed found one lower by over 0.1 eV for 29 (18%), by 1.12 eV at most, and only a higher one for 25. It found one for 1 of the 2 that had none.", "In 14 random cases with no spin in the narrower cells, VASP's r²SCAN+rVV10 gave the saddles' heights over their two ends within 0.008 eV of this program's on average (1.0% of their mean size), and 0.04 eV at worst."], "outcome": "The top is a saddle that was converged on DFT's forces, with a negative curvature along its mode. DFT relaxations from its two sides gave the structures before and after it. Those could stop at 0.05 eV/Å, so either may be a shelf and no true minimum.", "top_above_the_reactants_eV": {"covered": {"rev-vdW-DF2": 1.47, "r²SCAN+rVV10": 1.92, "optB88-vdW": 1.52, "RPBE": 1.03, "range": "0.89 eV, 60% of their mean size (0.45 eV without RPBE)"}, "clean": {"rev-vdW-DF2": 1.07, "r²SCAN+rVV10": 1.11, "optB88-vdW": 1.2, "RPBE": 1.23}}, "rise_of_the_top_from_the_clean_face_eV": {"rev-vdW-DF2": 2.64, "r²SCAN+rVV10": 2.79, "optB88-vdW": 2.53, "RPBE": 2.83, "range": "0.30 eV, 11% of their mean size (0.26 eV without RPBE)", "signs": "agree"}, "rates": {"about": "By transition-state theory, at kT/h over the highest in free energy of the top and the two sides, with no tunnelling, diffusion or count of equivalent paths. Where two fragments meet, a constant is per site, and is to be multiplied by both coverages. The adsorbate's atoms vibrate harmonically on a rigid slab, with imaginary modes and those under 50 cm⁻¹ raised to that, which understates the entropy of what is loosely bound. They leave out the layer's own vibrations and the entropy of its arrangements. The products apart have no energy here, so no rise to them is counted.", "°C": [200, 300, 400], "forward": {"rev-vdW-DF2_zero_point_change_to_the_top_eV": -0.06, "rev-vdW-DF2_prefactor_over_the_top_at_300_°C_per_s": "3.8e+12", "log10_rate_constant_per_s": {"rev-vdW-DF2": [-2.5, 0.2, 2.0], "r²SCAN+rVV10": [-7.3, -3.9, -1.4], "optB88-vdW": [-3.1, -0.3, 1.6], "RPBE": [2.2, 4.0, 5.3], "range": [9.5, 7.9, 6.7], "range_without_RPBE": [4.8, 4.1, 3.4]}}}, "in_rev-vdW-DF2": {"apart": {"RuCp2*": "Ru to 5 Ru; C to 1 Ru (×6); C to 2 Ru", "O*": "O to 3 Ru"}, "along_the_path": {"before": {"eV_against_the_top_on_the_structures_mesh": -0.76, "parting_C6–H7_Å": 1.14, "forming_H7–O22_Å": 2.58, "bonded": "Ru to 5 Ru; C to 1 Ru (×2); C to 2 Ru (×2); O to 2 Ru"}, "top": {"eV_against_the_top_on_the_structures_mesh": 0.0, "parting_C6–H7_Å": 1.39, "forming_H7–O22_Å": 1.33, "bonded": "Ru to 5 Ru; C to 1 Ru (×2); C to 2 Ru (×2); O to 2 Ru"}, "after": {"eV_against_the_top_on_the_structures_mesh": -1.21, "parting_C6–H7_Å": 3.43, "forming_H7–O22_Å": 0.97, "bonded": "Ru to 5 Ru; C to 1 Ru (×2); C to 2 Ru (×2); O to 2 Ru"}}, "at_the_top": {"bonds_to_the_slab_Å": {"Ru1–Ru(s)": [2.7, 2.71, 2.72, 2.84, 2.85], "C2–Ru(s)": [2.12], "C4–Ru(s)": [2.5, 2.51], "C6–Ru(s)": [2.11, 2.53], "C10–Ru(s)": [2.23], "O22–Ru(s)": [1.94, 2.14]}, "own_bonds_Å": {"C2–C4": 1.44, "C4–C6": 1.45, "C6–H7": 1.39, "Ru1–C8": 2.16, "C6–C8": 1.5, "C2–C10": 1.47, "C8–C10": 1.48, "Ru1–C12": 2.34, "Ru1–C14": 2.32, "C12–C14": 1.43, "Ru1–C16": 2.27, "C14–C16": 1.42, "Ru1–C18": 2.31, "C16–C18": 1.43, "Ru1–C20": 2.34, "C12–C20": 1.43, "C18–C20": 1.41}, "bader_charge_e": -0.53, "bader_charges_e": {"Ru1": 0.37, "C2": -0.11, "C4": -0.15, "C6": -0.35, "C8": -0.13, "C10": -0.09, "C12": -0.08, "C14": -0.08, "C16": -0.1, "C18": -0.07, "C20": -0.08, "O22": -0.88}, "work_function_eV": {"the_layer_alone": 5.91, "with_it": 5.3}, "wavenumbers_cm-1": "1616i 93 109 119 138 145 167 193 244 251 272 277 280 295 305 341 354 388 530 551 554 557 598 746 798 804 810 828 835 851 864 876 892 919 922 939 952 990 997 1008 1034 1046 1056 1060 1111 1121 1176 1193 1211 1241 1260 1312 1324 1349 1360 1405 1419 2898 3058 3068 3073 3133 3137 3152 3162 3168", "to_the_nearest_spectators_Å": ["H5–O(l) 1.89", "H15–O(l) 2.24", "H13–O(l) 2.31"], "structure_Å": "Ru1 0.00 0.00 0.81; C2 2.97 -2.86 1.66; H3 3.70 -3.16 2.41; C4 2.15 -3.81 0.96; H5 2.33 -4.89 1.04; C6 0.86 -3.23 0.63; H7 -0.27 -3.92 1.05; C8 0.81 -1.92 1.37; H9 0.15 -2.15 2.23; C10 2.21 -1.60 1.75; H11 2.42 -0.94 2.60; C12 -0.75 1.87 2.00; H13 -0.86 2.89 1.64; C14 -1.77 0.88 2.01; H15 -2.80 1.01 1.68; C16 -1.27 -0.27 2.67; H17 -1.83 -1.19 2.83; C18 0.05 0.03 3.12; H19 0.70 -0.62 3.69; C20 0.39 1.34 2.69; H21 1.33 1.85 2.86; O22 -1.47 -4.40 1.34; Ru(s) -0.48 1.05 -1.63; Ru(s) 0.80 -1.29 -1.60; Ru(s) -1.76 -1.16 -0.90; Ru(s) 1.46 2.06 -0.20; Ru(s) 2.71 -0.33 -0.02; Ru(s) 4.08 -2.66 -0.14; Ru(s) 2.09 -3.68 -1.54; Ru(s) -0.46 -3.57 -0.98; Ru(s) -1.66 -5.78 -0.01; Ru(s) -2.82 -3.40 0.01; O(l) 2.44 -6.57 0.20; O(l) -4.87 0.21 1.37; O(l) -2.65 2.92 0.17"}}, "notes": ["Some of the clean face's values are from a cell of another width."], "doubts": ["Some of these results are doubtful; see the notes after them."], "notes_on_the_results": {"doubts": ["RuCp2* has a ring that lies on the surface, and holds its Ru by only one carbon, so it's well on the way to splitting.", "In rev-vdW-DF2 1 of 2 starts of RuCp2* on the clean face didn't stay as they were. The lowest of those became Ru(Cp)* + (Cp)*, 1.53 eV below the given state, which may be short-lived."]}, "run_times": ["a search for a fragment's layers with the learned potential PET-MAD (140 atoms): 4,876 s on 16 vCPUs (AMD EPYC).", "anneals by molecular dynamics, and relaxations with a learned potential, and not DFT (115 atoms): 141 s on one shared H100.", "relaxations with a learned potential, and not DFT (115 atoms): 2 s on one shared H100.", "rev-vdW-DF2 relaxation of a slab in our DFT code, 5 runs (115 atoms): 202 to 586 s each on 16 vCPUs (AMD EPYC, Intel Xeon).", "rev-vdW-DF2 single point on a slab in our DFT code, with a search for lower electronic states, 4 runs (115 to 137 atoms): 98 to 1,432 s each on 16 vCPUs (AMD EPYC, Intel Xeon).", "a search for a fragment's poses with the learned potential PET-MAD (121 atoms): 1,152 s on 16 vCPUs (AMD EPYC).", "a search for a step's saddles with the learned potential PET-MAD, 3 runs (122 to 137 atoms): 2,121 to 3,345 s each on 16 vCPUs (AMD EPYC, Intel Xeon).", "a search for a fragment's poses among spectators with the learned potential PET-MAD (136 atoms): 2,129 s on 16 vCPUs (Intel Xeon).", "rev-vdW-DF2 search for a saddle and its ends in our DFT code, with the learned potential PET-MAD choosing the steps, 2 runs (137 atoms): 1,158 to 2,667 s each on 16 vCPUs (AMD EPYC, Intel Xeon).", "r²SCAN+rVV10 single point on a slab in our DFT code, with a search for lower electronic states, 2 runs (115 to 137 atoms): 355 to 477 s each on 16 vCPUs (AMD EPYC).", "optB88-vdW single point on a slab in our DFT code, with a search for lower electronic states, 2 runs (115 to 137 atoms): 102 to 153 s each on 16 vCPUs (AMD EPYC).", "RPBE single point on a slab in our DFT code, with a search for lower electronic states, 2 runs (115 to 137 atoms): 58 to 100 s each on 16 vCPUs (AMD EPYC).", "rev-vdW-DF2 force constants of an adsorbate by finite differences in our DFT code, 4 runs (137 atoms): 1,326 to 3,435 s each on 16 vCPUs (AMD EPYC, Intel Xeon)."]}